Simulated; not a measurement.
{"formula": "Ga4SbAs3", "space_group": "P-43m", "property": "Pockels effect", "method": {"name": "r²SCAN perturbation theory for χ⁽²⁾, the Raman tensors and the Born charges, and r²SCAN+rVV10 finite displacements for the vibrations at Γ, in a clamped cell at 0 K and at low optical frequency", "program": "The DFT code, with our own scripts for combining those by Veithen, Gonze and Ghosez's formula", "known_error": "The error of these figures isn't known, since our tests against measurement counted no such run."}, "notes": ["A direction in square brackets is a lattice vector's.", "The values leave out spin–orbit coupling.", "The remaining notes are on the crystal's structure and ground state.", "The ground state's two gaps alone don't show whether spin–orbit coupling has inverted the bands.", "With spin–orbit coupling a gap in r²SCAN+rVV10 is usually too narrow, unless the bands are inverted, so it needn't be nearer the real one than the gap without."], "caution": "Some of these results are doubtful; see the notes after them.", "values": {"largest_r_pm_per_V": null, "largest_n3r_pm_per_V": null, "largest_n3r_over_the_permittivity_along_the_field_pm_per_V": null}, "structure": {"cell": {"a": 5.764}, "sites": [["Ga", "4e", 0.2584, 0.2584, 0.2584], ["Sb", "1a", 0, 0, 0], ["As", "3c", 0, 0.5, 0.5]], "relaxed_in": "r²SCAN+rVV10", "starting_structure": "an ordered model of a disordered alloy, made by putting other elements into a structure from the Materials Project or the Crystallography Open Database and relaxing it with the learned potential PET-OMat"}, "ground_state": {"method": "r²SCAN+rVV10", "program": "dft", "energy_above_hull_meV_per_atom": 29, "magnetic_order": "none"}, "notes_on_the_results": {"notes": ["This run failed a check, so its figures are only in these notes, as calculated, and aren't given as values. In r²SCAN+rVV10 the least direct gap is only 0.46 eV, which is too small for us to rely on a response of third order.", "The electrons' response keeps r²SCAN's own gap, which is about 0.5 eV on its k-mesh, though a mesh can miss the band edges. The cell is clamped, as above its acoustic resonances, so the part that a piezoelectric strain adds is left out.", "r in pm/V, with its electrons' and its ions' parts in brackets, and x, y and z along a, b and c: r₄₁ = +2.82 (+4.38, −1.56), and symmetry gives the rest.", "The largest coefficient for any polarisation of the light and direction of the field is 3.26 pm/V, for light polarised along [111] and a field along [111]. The clamped permittivity along that field is 14.8.", "Of that coefficient, taken as positive, the electrons give +5.06 pm/V and the ions −1.81. The ions' largest part comes from the vibration at 256 cm⁻¹ (−1.81 pm/V, with its kinetic energy 53% on Ga and 42% on As).", "The electrons' refractive index n at low frequency is 3.603. A field E changes the refractive index n by −n³rE/2.", "The product n³r reaches 152 pm/V, for about the same light and field as r.", "The ratio of n³r to the clamped permittivity along the field reaches 10.3 pm/V, for about the same light and field as r.", "The remaining notes are on the crystal's structure and ground state.", "In r²SCAN+rVV10, a gap as narrow as this crystal's is often half the real one, or less."]}, "run_times": {"this_property": ["r²SCAN DFPT Raman tensors and χ⁽²⁾ with their ground state (8 atoms, 4×4×4 k-mesh, 9×9×9 k-mesh for the density and further k-points of its own for the field's response): 3.3 min on 16 vCPUs (AMD EPYC).", "r²SCAN+rVV10 finite-difference Γ-point phonons with their ground state (8 atoms, 256 k-points): 35 s on 16 vCPUs (AMD EPYC).", "r²SCAN DFPT permittivity and Born charges with their ground state (8 atoms, 256 k-points, 256-point k-mesh for the density and further k-points of its own for the field's response): 22 s on 16 vCPUs (AMD EPYC).", "Together these used 68 vCPU-minutes."]}}